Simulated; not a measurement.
{"formula": "Sr2GaSiP", "space_group": "P2_1/m", "property": "point defect", "of": {"defect": "Si vacancy"}, "method": {"name": "r²SCAN+rVV10 supercell at one k-point, searched from several starting structures in PBEsol, corrected for its size, and set against HSE06's band edges", "program": "VASP 6.6.1, with our DFT code for the band edges and the permittivity, and pydefect 0.10.1 for the correction", "known_error": "Seven anion vacancies' levels were 0.6 eV from measured ones on average; formation energies were 0.5 eV off for Schottky and Frenkel pairs, nearly all in halides, and a like calculation of neutral oxygen vacancies was 0.8 eV off."}, "notes": ["Charges from +4 to +2 were calculated, in a supercell of 50 atoms whose images lie 10.9 Å apart. There, at one mean-value k-point, away from Γ, VASP relaxed seven defect structures with PBEsol, and then, with r²SCAN+rVV10, the best at each charge that the defect held. A relaxation stops, often at its first step in the second functional, once it is predicted to gain under 4 meV more in the first or 8 meV in the second, and that gain is counted. One that runs out of steps may have up to 50 meV left. The size correction (after Kumagai and Oba) uses a static permittivity of 17 to 26 by axis."], "caution": "Some of these results are doubtful; see the notes after them.", "values": {"host_band_gap_eV": 0.44, "stable_charges": [2, 1, 0], "further_charges_may_be_stable": true, "transition_levels": [{"charges": "+2/+1", "above_valence_band_eV": 0.39, "below_conduction_band_eV": 0.05, "kind": "shallow donor"}, {"charges": "+1/0", "above_valence_band_eV": 0.43, "below_conduction_band_eV": 0.01, "kind": "shallow donor"}], "formation_energy_with_fermi_level_at_valence_band_top_eV": {"+4": 2.08, "+3": 1.52, "+2": 1.14, "+1": 1.53, "0": 1.96}, "formation_energy_with_fermi_level_in_mid_gap_eV": 1.58, "growth_for_these_energies": {"favours_the_defect": "most", "chemical_potentials_from_elements_at_0_K_eV": {"Si": -0.24}, "in_equilibrium_with": ["the phases into which the crystal would decompose, in its place", "solid Sr₃P₂ from the Materials Project", "solid SrGaSi from the Materials Project", "solid Sr₂Ga₃Si from OQMD", "solid Sr₄SiP₄ from the Materials Project"]}}, "structure": {"cell": {"a": 7.446, "b": 4.199, "c": 9.317, "beta": 107.5}, "sites": [["Sr", "2e", 0.1842, 0.25, 0.4029], ["Sr", "2e", 0.231, 0.25, 0.964], ["Ga", "2e", 0.5024, 0.25, 0.7344], ["Si", "2e", 0.68, 0.25, 0.3004], ["P", "2e", 0.823, 0.25, 0.8232]], "relaxed_in": "r²SCAN+rVV10", "starting_structure": "a calculated one from the Alexandria database"}, "ground_state": {"method": "r²SCAN+rVV10", "program": "our DFT code", "energy_above_hull_meV_per_atom": 102, "magnetic_order": "none"}, "notes_on_the_results": {"notes": ["Aligned by the mean electrostatic potential, HSE06's valence-band top lies 0.21 eV below r²SCAN+rVV10's, and its conduction-band bottom 0.11 eV above r²SCAN+rVV10's, whose gap is 0.12 eV with the supercell's settings. Unless it is said below, a deep level stays put while those edges move, so its depth changes by that edge's shift.", "The level (+2/+1) is shallow: no supercell had that charge, and a hydrogen-like model with a calculated band mass of 0.42 free-electron masses binds it by roughly 0.053 eV. The level (+1/0) is shallow: no supercell had that charge, and a hydrogen-like model with a calculated band mass of 0.42 free-electron masses binds it by roughly 0.013 eV.", "At a charge of +2, its 2 nearest Ga (at first 2.47 Å away) move about 0.2 Å outwards.", "These energies put the crystal 102 meV per atom above its competing phases of other formulas, so it is taken as level with them, which narrows the chemical potentials' range or fixes them.", "No run was made at a charge of +1 and 0, so a deeper state there isn't ruled out. No run was made at a negative charge, since the search stops where PBEsol shows no level of the defect's own for more electrons, so such a state isn't ruled out.", "With the Fermi level at the valence-band top, P on Si's site and a distant vacancy of P together cost 1.0 eV less, so there this vacancy may turn into such a pair.", "No growth is in equilibrium with so unstable a crystal. Its own atoms' chemical potentials are on average 0.10 eV higher than those that are used, and one element's may be many times that, which would shift the formation energies, but not the levels.", "The remaining notes are on the crystal's structure and ground state.", "In r²SCAN+rVV10, a gap as narrow as this crystal's is often half the real one, or less."]}, "run_times": {"this_property": ["Our DFT code, r²SCAN single point, 2 runs (10 atoms): 6 s (36 k-points) and 14 s (144 k-points) on 4 vCPUs (AMD EPYC).", "Our DFT code, r²SCAN single point with band energies (10 atoms, 90 k-points, bands at 157 k-points): 9 s on 16 vCPUs (AMD EPYC).", "Our DFT code, r²SCAN single point with band energies, 2 runs (10 atoms): 15 s (90 k-points, bands at 35 k-points) and 36 s (72 k-points, bands at 4 k-points) on 4 vCPUs.", "Our DFT code, HSE06 single point with band energies, 4 runs (10 atoms, 70 k-points): from 1.9 min (bands at 4 k-points) to 9.0 min (bands at 8 k-points) on 16 vCPUs, summing to 18 min.", "Our DFT code, r²SCAN DFPT Γ-point phonons, permittivity and Born charges with their ground state (10 atoms, 144 k-points, further k-points of its own for the field's response): 3.4 min on 16 vCPUs (AMD EPYC).", "pydefect, finite-size charge corrections, 10 runs: 2 to 3 s each on 4 vCPUs (AMD EPYC), summing to 27 s.", "Its runs, timed or not, include those on the perfect crystal, and any on an element, but not those behind its hull of competing phases."]}}